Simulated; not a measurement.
{"what": "The least recoil energy that knocks WH off a surface, as in sputtering and in the ion step of plasma atomic layer etching", "surface": "bare W(110), then modified (added H: 12 in the cell, or 14.2 per nm²)", "kick": "It's given to the group WH, led by its W, with ligands that it shared with its neighbours, along the outward normal.", "series": "Other records change the material, its ending, the modifier, its coverage, the kicked atoms or the angle.", "method": "Born–Oppenheimer molecular dynamics in plane-wave PAW DFT, with r²SCAN in VASP, a cutoff of 400 eV and no dipole correction. It has a shifted 2×2 mesh, Gaussian smearing of 0.2 eV, whose free energy it follows, and the PAW files H and W.", "search": "The kicked atoms are given one common velocity, and the rest start still, at 0 K. Velocity Verlet moves them on VASP's forces, with no thermostat and a time step that keeps each move under about 0.1 Å. As bonds stretch, the electrons are solved again from spin-polarised starts, and a lower state is taken. A trial near the threshold then goes back to about where that state became the lower. The energy that it still gains is added to the outward motion of the kicked atoms and their ligands. A trial ends once the leading atom has turned back, or has come clear, with whatever it carries, by 2.5 Å more than the covalent radii's sum and at least 4 Å, or by 0.8 Å less once it's over the whole slab and pulled by under 0.2 eV/Å. One that does neither in 1.6 ps or 700 steps, or that nears the slab's next image, counts as not leaving. One that is clear counts as leaving if it has energy to spare. That is its kinetic energy along the normal, less the binding that remains and the numerical drift of the total energy, of which a hot molecule, or one with atoms that weren't kicked, is charged only its rise's share. The binding comes from the slab and the fragment calculated apart, each neutral and as it stands. Kicks are tried until one that takes it off and one that doesn't lie within 6%. That assumes that a stronger kick never does less, which can fail where the atom runs into others or can take them with it. Where that seemed likely, a weaker kick was tried too.", "limits": "This is one site and one direction, and counts only the first flight. What leaves is taken to be neutral, and the electrons stay in their lowest state that was found. Their total spin is free to change, which a real flight may be too quick for, and would then cost more. There are no vibrations, which would spread the threshold, and no spin–orbit coupling, which would lower it for a heavy open-shell atom. It isn't the ion energy at which sputtering begins, since an ion passes on only part of its energy, and that has to be turned outwards.", "check_against_measurements": "Three thresholds in r²SCAN were checked against electron-beam damage. A threshold's largest part is the energy to free an atom, which was checked by 24 elements' cohesive energies, without zero-point or spin–orbit terms. In r²SCAN those are a mean of 0.36 eV (6%) off, and the differences between elements 0.51 eV (25%), of which 94% have the right sign. The three thresholds meet the marks that were set beforehand, but those differences miss theirs, of 20%, so a comparison between elemental solids is rough. W's own cohesive energy is 8.06 eV, 9.4% under the measured one (Kittel, 2005). Its bonds to other elements weren't checked.", "slab": "W₆₀H₁₂, over 85 Å². The slab was cut from the bulk crystal, with 5 atomic layers. The lowest 2 are held at the bulk's places. The modified layer is the lowest, in r²SCAN+rVV10 in our DFT code, of those that learned potentials proposed after 22,470 trial structures. A plasma leaves a layer that is less ordered, and often thicker. Its lattice is r²SCAN+rVV10's, from our DFT code. Its free atoms were relaxed in r²SCAN in VASP, to a largest force of 0.04 eV/Å.", "threshold_in_r²SCAN": {"eV": 11.2, "between_eV": [11.13, 11.74], "found": "where the spare energy vanishes, by interpolation", "the_W_leaves_just_above_it_as": "W"}, "the_kicked_atoms": {"about": "In r²SCAN, before the kick. Bonds are judged by distance, up to 1.25 times the covalent radii's sum, but none is counted between a compound's cations, and only one for an H on a non-metal. Bader's charges scatter by about 0.1 e between like atoms.", "kicked_mass_Da": 184.8, "depth_of_the_W_under_the_highest_atom_Å": 1.1, "bonds_to_the_rest_Å": {"W–W": [2.7, 2.7, 2.74, 2.74, 2.74, 2.74, 3.09, 3.16, 3.16, 3.17], "W–H": [2.04, 2.04], "H–W": [2.04, 2.04]}, "bonds_within_the_group_Å": {"W–H": [1.9]}, "in_the_way": "Going straight, a kicked W would pass 1.72 Å from H 34. They're 2.04 Å apart at rest, and their covalent radii sum to 1.93. So it probably has to squeeze past, and the threshold may not be a measure of its bonds alone.", "Bader_charges_e": {"the_kicked_W": 0.35, "the_whole_group": -0.06, "mean_of_the_atoms_that_hold_it": {"H": -0.41, "W": 0.24}}}, "frozen_removal_energy": {"about": "The energy to take the kicked atoms far away with every atom frozen, theirs and the slab's, as single points on the r²SCAN structure. The slab and the free atoms are each neutral, and each the lowest that a few starting spins led to. The other methods start from r²SCAN's electronic states, and only rVV10 has long-range dispersion. Nothing relaxes, so it's more than a desorption energy.", "eV": {"r²SCAN": 10.48, "r²SCAN+rVV10": 10.92, "PBEsol": 11.77, "RPBE": 9.5}, "the_methods": "agree that it costs energy", "spread_eV": 2.27, "spread_%_of_r²SCAN's": 21.7, "moments_in_r²SCAN_μB": {"free WH": 5, "the slab that is left": 0.0}}, "trials_in_r²SCAN": [{"kick_eV": 11.13, "outcome": "W comes clear, but would fall back", "kicked_atoms_that_the_W_left_behind": ["H"], "after_fs": 407, "steps_calculated": 223, "highest_rise_of_the_group's_centre_Å": 4.52, "kinetic_energy_along_the_normal_eV": 0.07, "binding_that_remains_eV": 0.17, "spare_eV": -0.1, "gained_by_changes_of_spin_state_eV": 0.02, "drift_of_the_total_energy_%_of_the_kick": 0.0}, {"kick_eV": 11.74, "outcome": "W leaves", "kicked_atoms_that_the_W_left_behind": ["H"], "after_fs": 267, "steps_calculated": 134, "highest_rise_of_the_group's_centre_Å": 4.54, "kinetic_energy_along_the_normal_eV": 0.73, "binding_that_remains_eV": 0.18, "spare_eV": 0.55, "gained_by_changes_of_spin_state_eV": 0.03, "drift_of_the_total_energy_%_of_the_kick": 0.0}, {"kick_eV": 14.98, "outcome": "W leaves", "kicked_atoms_that_the_W_left_behind": ["H"], "after_fs": 164, "steps_calculated": 82, "highest_rise_of_the_group's_centre_Å": 4.56, "kinetic_energy_along_the_normal_eV": 4.47, "binding_that_remains_eV": 0.18, "spare_eV": 4.28, "gained_by_changes_of_spin_state_eV": 0.02, "drift_of_the_total_energy_%_of_the_kick": 0.0}], "the_slowest_flight_that_left": {"about": "In r²SCAN, after the kick of 11.74 eV. The rise, the kinetic energy and the pull are along the normal, for the centre of mass of the kicked atoms with any ligands that hung on them, less any that have broken away. Their moment is that within the PAW spheres, which hold only part of it.", "columns": ["fs", "rise_Å", "kinetic_energy_eV", "the_cell's_potential_energy_eV", "pull_back_eV_per_Å", "moment_μB"], "rows": [[16.19, 0.55, 10.27, 1.32, 3.98, 0.0], [31.59, 1.03, 8.42, 3.02, 3.78, 1.43], [48.69, 1.51, 6.87, 4.6, 3.2, 2.16], [70.22, 2.04, 4.77, 6.54, 4.12, 2.71], [94.42, 2.53, 3.08, 8.21, 2.46, 3.54], [125.22, 3.02, 1.97, 9.28, 1.76, 4.02], [164.26, 3.51, 1.22, 9.99, 0.56, 4.42], [211.7, 4.01, 0.88, 10.15, 0.7, 4.5], [263.62, 4.51, 0.74, 10.06, 0.22, 4.54]], "hardest_pull_eV_per_Å": 4.26, "at_a_rise_of_Å": 1.95, "as_W_comes_clear": {"angle_from_the_normal_deg": 25, "kinetic_energy_of_its_sideways_motion_eV": 0.15, "kinetic_energy_of_the_slab_eV": 0.84, "largest_move_of_an_atom_of_the_slab_Å": 0.38}}, "tests_of_the_method": {"The frozen removal energy in r²SCAN on a shifted 4×4 mesh": {"eV": 10.51, "difference_eV": 0.03, "difference_%": 0.2}}, "structure": {"about": "In Å, with atoms counted from 0.", "cell": [[10.485, 0.0, 0.0], [-3.813, 8.088, 0.0], [0.0, 0.0, 24.0]], "symbols": ["W", "W", "W", "W", "W", "W", "W", "W", "W", "W", "W", "W", "W", "W", "W", "W", "W", "W", "W", "W", "W", "W", "W", "W", "W", "W", "W", "W", "W", "W", "W", "W", "W", "H", "H", "H", "W", "W", "W", "W", "W", "W", "W", "W", "W", "H", "H", "H", "W", "W", "W", "W", "W", "W", "W", "W", "W", "H", "H", "H", "W", "W", "W", "W", "W", "W", "W", "W", "W", "H", "H", "H"], "positions": [[-0.477, 4.718, 2.0], [0.0, 7.414, 2.0], [1.43, 0.674, 2.0], [1.906, 3.37, 2.0], [2.383, 6.066, 2.0], [4.289, 2.022, 2.0], [4.766, 4.718, 2.0], [5.242, 7.414, 2.0], [6.672, 0.674, 2.0], [7.149, 3.37, 2.0], [-2.86, 6.066, 2.0], [-0.953, 2.022, 2.0], [0.953, 5.392, 4.235], [5.242, 0.0, 4.235], [2.86, 1.348, 4.235], [3.336, 4.044, 4.235], [3.813, 6.74, 4.235], [5.719, 2.696, 4.235], [6.196, 5.392, 4.235], [0.0, 0.0, 4.235], [8.102, 1.348, 4.235], [-1.906, 4.044, 4.235], [-1.43, 6.74, 4.235], [0.477, 2.696, 4.235], [2.382, 6.068, 6.477], [6.671, 0.676, 6.477], [5.242, 7.416, 6.478], [3.808, 6.75, 8.714], [8.098, 1.359, 8.714], [-0.004, 0.011, 8.714], [5.214, 7.471, 10.902], [-0.981, 2.079, 10.903], [1.402, 0.731, 10.903], [0.267, -0.567, 12.0], [4.079, 6.173, 12.0], [3.126, 0.781, 12.0], [4.288, 2.024, 6.478], [8.578, -3.368, 6.478], [7.148, 3.372, 6.477], [5.715, 2.707, 8.714], [10.004, -2.685, 8.714], [1.902, -4.033, 8.714], [7.121, 3.427, 10.903], [0.925, -1.965, 10.902], [3.308, -3.313, 10.902], [2.174, -4.611, 12.0], [5.986, 2.129, 12.0], [5.033, -3.263, 12.0], [7.625, 6.068, 6.478], [11.914, 0.676, 6.477], [10.484, 7.416, 6.477], [9.051, 6.751, 8.714], [13.34, 1.359, 8.714], [5.238, 0.01, 8.714], [10.457, 7.471, 10.903], [4.261, 2.079, 10.902], [6.644, 0.731, 10.902], [5.509, -0.567, 12.0], [9.323, 6.173, 12.0], [8.369, 0.781, 12.0], [9.531, 2.024, 6.477], [13.82, -3.368, 6.478], [12.39, 3.372, 6.478], [10.957, 2.706, 8.714], [15.247, -2.685, 8.714], [7.145, -4.033, 8.714], [12.363, 3.427, 10.903], [6.168, -1.965, 10.903], [8.55, -3.313, 10.903], [7.416, -4.611, 12.0], [11.229, 2.129, 12.0], [10.276, -3.263, 12.0]], "held_atoms": [0, 1, 2, 3, 4, 5, 6, 7, 8, 9, 10, 11, 12, 13, 14, 15, 16, 17, 18, 19, 20, 21, 22, 23], "kicked_atoms": [30, 59], "direction_of_the_kick": [0, 0, 1], "moves_of_over_0.2_Å_by_the_end_of_the_trial_at_11.74_eV": {"W 30": [0.25, -0.65, 4.54], "H 34": [-0.2, -0.3, 0.14], "W 42": [0.01, -0.03, 0.21], "H 59": [0.01, 0.09, -0.26], "H 71": [-0.04, 0.2, 0.05]}}, "run_times": ["r²SCAN relaxation in VASP (72 atoms): 735 s on 32 vCPUs (Intel Xeon).", "single point in VASP (r²SCAN), 7 runs (70 to 72 atoms): 187 to 747 s each on 32 vCPUs (AMD EPYC, Intel Xeon).", "single points of a free atom or molecule in VASP, in several spin states (r²SCAN), 2 runs (1 to 2 atoms): 198 to 588 s each on 16 vCPUs (AMD EPYC).", "a leg of a r²SCAN trajectory in VASP, 13 runs (72 atoms): 3,230 to 5,383 s each on 32 vCPUs (AMD EPYC, Intel Xeon).", "single points in VASP (r²SCAN, r²SCAN+rVV10, PBEsol, RPBE), 2 runs (70 to 72 atoms): 340 to 379 s each on 32 vCPUs (AMD EPYC, Intel Xeon).", "single points of a free atom or molecule in VASP, in several spin states (r²SCAN, r²SCAN+rVV10, PBEsol, RPBE) (2 atoms): 209 s on 16 vCPUs (AMD EPYC).", "r²SCAN single point in VASP, with Bader's charges by critic2 (72 atoms): 238 s on 32 vCPUs (AMD EPYC)."]}